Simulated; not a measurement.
{"step": "cyclo[C(CHCH)CHCHCHCH]* + O* → cyclo[C(CHCH)CCHCHCH]* + OH*", "face": "Rh(211)", "about": "Part of a network of reactions for the thermal atomic layer deposition of Rh on itself. The slab was cut from the crystal at rev-vdW-DF2's lattice (a = 3.811 Å), and is 8.4 Å thick, with its lowest 50% of atoms held. It has (111) terraces three atoms wide, between (100) steps. In rev-vdW-DF2's tests of this slab with Cl, CO and an adatom, a finer k-mesh than the energies' moved an energy of adsorption by up to 0.02 eV (1.3%), a wider cell (where the site was the same) by 0.006 eV (0.4%), and more held layers by 0.03 eV (1.7%), where the percentages are of those energies' mean size. The clean slab has no moment in rev-vdW-DF2, but r²SCAN+rVV10 has a magnetic state that is 2 meV an atom lower, which isn't used.", "method": "Plane-wave PAW DFT in our DFT code. rev-vdW-DF2 made the structures and vibrations, from starts that learned potentials proposed, and r²SCAN+rVV10, optB88-vdW and RPBE are single points on those structures. optB88-vdW is close kin to rev-vdW-DF2, so their agreement shows little, and RPBE has no dispersion, so it binds large fragments too weakly. A star marks what is adsorbed. Each fragment is alone in its cell on a clean face, where a film that grows is crowded and rough. Energies are electronic, with no zero-point energy unless they say so. The slab is Rh72, with its lowest 36 atoms held, in a cell of 1.07 nm² by 25 Å, with a dipole correction. Its k-mesh is 2×2 shifted for structures and 3×3 for energies, which are extrapolated from a Gaussian smearing of 0.2 eV. Each energy had a search for lower electronic states. rev-vdW-DF2's also tested for a magnet, and the other methods have spin only where it found one. Wavenumbers are with the slab held still, so by the reduced mass the stretch of a bond to one of its atoms is too low, by up to about half where that atom is much the lighter. Reactants and products are each at their lowest found, and apart, from runs that aren't among those timed here. Atoms count as bonded within 1.22 times the sum of their covalent radii plus 0.1 Å, and hollows of different stacking aren't told apart.", "search": "The learned potential PET-MAD began 18 scans and 40 guesses with the bonds half made, and refined the lowest, which it also tried at 24 other places. Another learned potential climbed from 32 copies of the lowest tops. DFT tried 3 of the lowest paths, and a lower one may exist. Moves between sites and conformers are taken to be faster than the step. One calculator jumped between all these structures, which is the likely cause of any warning on its trajectory's energy.", "known_errors": ["Against 15 barriers of small molecules on Ru, Rh, Ir and NiAl, derived from measurements (three are those of functionals that match molecular beams, one of them RPBE), the mean absolute error was 0.41 eV (46% of the mean size) in rev-vdW-DF2, 0.50 (55%) in r²SCAN+rVV10, 0.35 (39%) in optB88-vdW and 0.16 (18%) in RPBE. On average rev-vdW-DF2 put the 7 from the gas 0.56 eV (77%) too low, the 5 splittings on the surface 0.29 eV (31%) too low and the 3 recombinations 0.28 eV (22%) too high. In rev-vdW-DF2, 29 differences between them of over 0.2 eV (0.87 on average) were 58% off, and 86% had the right sign. So rev-vdW-DF2 missed our pass mark (0.2 eV and 25%, with differences under 50% off and 85% right in sign). RPBE met it. Trends between faces are barely tested. No measured case had a halogen, a precursor or a large ligand, or was on Mo or a silicide.", "A random 162 steps were searched again on PET-MAD alone, about three times as hard and from another seed. In rev-vdW-DF2 its top was over 0.1 eV lower (about 14% of a typical barrier) in 24, and that much higher in 11. Only 10 of the lower ones were converged saddles that lead to the products, and those were at most 0.5 eV lower.", "As a test of the program alone, VASP made r²SCAN+rVV10 single points on the same structures for 1099 steps of smaller fragments without spin. Its barriers differed from our DFT code's by a mean 0.004 eV (0.6% of their mean size), and by at most 0.03."], "outcome": "The top is a saddle that was converged on DFT's forces, with a negative curvature along its mode. DFT relaxations from its two sides gave the structures before and after it. Those could stop at 0.05 eV/Å, so either may be a shelf and no true minimum.", "top_above_the_reactants_eV": {"rev-vdW-DF2": 0.98, "r²SCAN+rVV10": 1.0, "optB88-vdW": 1.06, "RPBE": 1.41, "range": "0.43 eV, 39% of their mean size (0.08 eV without RPBE)"}, "reaction_energy_eV": {"rev-vdW-DF2": -0.22, "r²SCAN+rVV10": -0.39, "optB88-vdW": -0.11, "RPBE": 0.15, "range": "0.54 eV, 248% of their mean size (0.28 eV without RPBE)", "signs": "differ, but only by RPBE's"}, "rates": {"about": "By transition-state theory, at kT/h over the highest in free energy of the top and the two sides, with no tunnelling, diffusion or count of equivalent paths. Where two fragments meet, a constant is per site, and is to be multiplied by both coverages. The adsorbate's atoms vibrate harmonically on a rigid slab, with imaginary modes and those under 50 cm⁻¹ raised to that, which understates the entropy of what is loosely bound.", "°C": [200, 300, 400], "forward": {"rev-vdW-DF2_zero_point_change_to_the_top_eV": -0.21, "rev-vdW-DF2_prefactor_over_the_top_at_300_°C_per_s": "6.3e+12", "log10_rate_constant_per_s": {"rev-vdW-DF2": [4.5, 6.0, 7.1], "r²SCAN+rVV10": [4.3, 5.8, 6.9], "optB88-vdW": [3.6, 5.3, 6.5], "RPBE": [-0.1, 2.2, 3.9], "range": [4.6, 3.8, 3.2], "range_without_RPBE": [0.9, 0.7, 0.6]}}, "backward": {"rev-vdW-DF2_zero_point_change_to_the_top_eV": -0.16, "rev-vdW-DF2_prefactor_over_the_top_at_300_°C_per_s": "3.8e+12", "log10_rate_constant_per_s": {"rev-vdW-DF2": [1.5, 3.4, 4.8], "r²SCAN+rVV10": [-0.5, 1.8, 3.4], "optB88-vdW": [1.8, 3.7, 5.0], "RPBE": [0.9, 2.9, 4.4], "range": [2.3, 1.9, 1.6], "range_without_RPBE": [2.3, 1.9, 1.6]}}}, "in_rev-vdW-DF2": {"apart": {"cyclo[C(CHCH)CHCHCHCH]*": "C to 2 Rh; C to 1 Rh (×6)", "O*": "O to 2 Rh", "cyclo[C(CHCH)CCHCHCH]*": "C to 2 Rh (×2); C to 1 Rh (×4); C to 3 Rh", "OH*": "O to 2 Rh"}, "along_the_path": {"before": {"eV_against_the_top_on_the_structures_mesh": -0.93, "parting_C6–H7_Å": 1.11, "forming_H7–O14_Å": 2.71, "bonded": "C to 2 Rh; C to 1 Rh (×6); O to 2 Rh"}, "top": {"eV_against_the_top_on_the_structures_mesh": 0.0, "parting_C6–H7_Å": 1.43, "forming_H7–O14_Å": 1.31, "bonded": "C to 2 Rh; C to 1 Rh (×5); O to 2 Rh"}, "after": {"eV_against_the_top_on_the_structures_mesh": -1.13, "parting_C6–H7_Å": 3.4, "forming_H7–O14_Å": 0.98, "bonded": "C to 2 Rh (×2); C to 1 Rh (×4); C to 3 Rh; O to 2 Rh"}}, "at_the_top": {"bonds_to_the_slab_Å": {"C1–Rh(s)": [2.08, 2.12], "C3–Rh(s)": [2.21], "C5–Rh(s)": [2.38], "C6–Rh(s)": [2.05], "C10–Rh(s)": [2.15], "C12–Rh(s)": [2.07], "O14–Rh(s)": [2.0, 2.02]}, "own_bonds_Å": {"C1–C3": 1.47, "C3–C5": 1.48, "C5–C6": 1.47, "C6–C8": 1.45, "C8–C10": 1.45, "C5–C12": 1.48, "C10–C12": 1.48}, "bader_charge_e": -1.1, "bader_charges_e": {"C1": -0.23, "C3": -0.08, "C5": -0.07, "C6": -0.24, "C8": -0.08, "C10": -0.11, "C12": -0.1, "O14": -0.85}, "work_function_eV": {"clean": 5.15, "with_it": 4.77}, "d_band_centre_of_the_bonded_atoms_when_clean_eV": -1.72, "largest_move_of_a_slab_atom_Å": 0.15, "wavenumbers_cm-1": "1654i 133 151 199 230 279 296 316 359 394 409 488 495 497 549 584 633 724 750 769 786 823 837 864 940 986 1017 1044 1113 1129 1143 1163 1227 1244 1274 1302 1325 2909 2928 2989 3006 3070", "structure_Å": "C1 0.00 0.00 0.69; H2 0.88 -0.38 1.24; C3 -0.34 1.38 1.05; H4 0.28 1.84 1.84; C5 -1.73 1.88 1.02; C6 -2.11 3.29 0.96; H7 -1.27 4.38 1.37; C8 -3.54 3.35 1.23; H9 -4.08 4.27 1.44; C10 -4.01 2.05 1.67; H11 -4.75 1.96 2.48; C12 -2.87 1.11 1.57; H13 -2.69 0.37 2.36; O14 -0.49 5.41 1.48; Rh(s) 0.26 -0.06 -1.37; Rh(s) -1.13 -1.67 0.05; Rh(s) 0.60 2.45 -0.64; Rh(s) -1.87 1.66 -1.35; Rh(s) -1.53 4.19 -0.79; Rh(s) -5.36 1.59 0.06; Rh(s) -3.34 -0.14 -0.01; Rh(s) -1.19 6.69 0.08; Rh(s) 0.89 5.02 0.08"}}, "run_times": ["a search for a fragment's poses with the learned potential PET-MAD (85 atoms): 598 s on 16 vCPUs (AMD EPYC).", "a search for a step's saddles with the learned potential PET-MAD (86 atoms): 878 s on 16 vCPUs (Intel Xeon).", "rev-vdW-DF2 search for a saddle and its ends in our DFT code, with the learned potential PET-MAD choosing the steps, 2 runs (86 atoms): 598 to 1,521 s each on 16 vCPUs (AMD EPYC, Intel Xeon).", "rev-vdW-DF2 relaxation of a slab in our DFT code (72 atoms): 34 s on 16 vCPUs (AMD EPYC).", "rev-vdW-DF2 single point on a slab in our DFT code, with a search for lower electronic states, 3 runs (72 to 86 atoms): 25 to 363 s each on 16 vCPUs (AMD EPYC).", "r²SCAN+rVV10 single point on a slab in our DFT code, with a search for lower electronic states, 2 runs (72 to 86 atoms): 122 to 162 s each on 16 vCPUs (AMD EPYC).", "optB88-vdW single point on a slab in our DFT code, with a search for lower electronic states, 2 runs (72 to 86 atoms): 38 to 65 s each on 16 vCPUs (AMD EPYC).", "RPBE single point on a slab in our DFT code, with a search for lower electronic states, 2 runs (72 to 86 atoms): 29 to 85 s each on 16 vCPUs (AMD EPYC, Intel Xeon).", "searches for saddles and their ends with a learned potential, and not DFT (86 atoms): 20 s on one shared H100.", "rev-vdW-DF2 force constants of an adsorbate by finite differences in our DFT code, 3 runs (86 atoms): 469 to 1,698 s each on 16 vCPUs (AMD EPYC, Intel Xeon)."]}